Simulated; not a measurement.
{"material": "amorphous Sc₀.₉Hf₀.₁O₁.₅₅ on Si", "family": "amorphous insulators on silicon, germanium and other cubic channels", "design": {"channel": "Si", "host": "Sc", "guest": "Hf", "share": 0.1, "nitrogen": 0}, "what": "one periodic stack of amorphous Sc₀.₉Hf₀.₁O₁.₅₅ and Si(001), with two interfaces", "formula": "Hf5Sc42O89Si88", "method": "A stack is periodic, with two abrupt interfaces on Si(001), and has no native oxide, interlayer, hydrogen or fixed charge. The insulator has just enough extra anions to take the electrons of the faces' cut bonds. The insulator was melted and quenched between the faces by the learned potential PET-MAD, with every mass set to 25 u, under restraints that keep the channel whole, its back bonds free of anions, the anions apart and the film unpolarised. Then r²SCAN relaxed it for up to about eight steps at one k-point, with the channel's inner planes held, and lined up the two sides by the potentials at their atoms. The insulator's edges are medians over 6 cells of the glass alone, which PET-MAD quenched and r²SCAN relaxed. They are from PBE0 with 1/ε∞ of exact exchange, in one snapshot of PET-MAD's zero-point and 300 K vibrations. The channel's edges are HSE06's at r²SCAN's lattice, with the valence edge raised as spin–orbit coupling raises r²SCAN's. The code is our DFT code, but for the channel's lattice and spin–orbit shift and the glass's ε∞, which are VASP's.", "check_against_measurements": {"summary": "This method failed its check, against internal photoemission from one group on 12 channels and photoemission from seven groups on silicon. Between channels, a change in the insulator's conduction edge over the channel's valence edge was 0.68 eV off (root mean square), where 0.5 was allowed and predicting no change gives 0.70. A change of insulator was 0.69 eV off for electrons, against 0.64, and 0.87 for holes, against 0.92. Without silica, both were about twice as far off as predicting no change. Against internal photoemission, the conduction edges of insulators other than silica lay 0.5 eV too low on silicon, on average, and 0.5 eV too high on germanium. Barriers for holes were 0.7 eV too high on average, and Al₂O₃'s and HfO₂'s on silicon 0.9 to 2.3 eV too high. Nine of the alloy channels weren't compared, SiGe among them. The channel's gap, which the barrier for electrons subtracts, is unchecked, as are the density, the permittivity and the bonds.", "properties": {}}, "caveats": ["The potential feels no long-range field, and it sets where the ions near the interface end up, and so the interface's dipole. Melting eight pairs again in r²SCAN moved their mean barriers by up to 0.7 eV, and the standard errors leave that out.", "A stack has a gap if r²SCAN gives it over 0.3 eV at its one k-point. The others are averaged in, and the mean is unsound if they are the majority.", "By our own rule, a cell is partly crystallised if its cations' strongest Bragg peak is over half a perfect crystal's. Glassy ones have 0.15 to 0.4 of it, and some lie between.", "The hybrid's gaps of these glasses can miss those of real films by about 2 eV either way. Silica's is 9.9 eV against a measured 8.9 (Afanas'ev and Stesmans, 2000)."], "against_photoemission": "This very pair wasn't compared. In the check's Sc₂O₃ on Si, the insulator's conduction edge over the channel's valence edge is 0.33 eV below one group's measured value, and the barrier for holes is 0.51 eV above what follows from that group's gap of the insulator. This design may miss by another amount.", "this_stack": {"electron_barrier_ev": 1.874, "hole_barrier_ev": 2.856, "r2scan_gap_at_one_k_point_ev": 0.384}, "mean_of_all_stacks": {"electron_barrier_ev": 1.532, "hole_barrier_ev": 3.198, "percent_with_a_gap": 100.0}, "partly_crystallised": false, "strongest_bragg_peak_of_the_cations": 0.471, "mean_atom_of_the_channel_faces": {"bonds_to_insulator_anions": 1.875, "bonds_to_insulator_cations": 0.0, "bonds_along_the_face": 0.125, "share_with_under_four_bonds": 0.0}, "largest_force_left_ev_angstrom": 0.049, "quench_ps": 14.1, "structure_from_learned_potential": {"lattice_angstrom": [[10.88, 0.0, 0.0], [0.0, 10.88, 0.0], [0.0, 0.0, 30.649]], "sites_fractional": [["Si", 0.9944, 0.9801, 0.4422], ["Si", 0.2589, 0.2785, 0.4467], ["Si", 0.0491, 0.5517, 0.4392], ["Si", 0.2173, 0.7109, 0.4412], ["Si", 0.5115, 0.03, 0.447], ["Si", 0.7381, 0.2272, 0.4486], ["Si", 0.4795, 0.4787, 0.4481], ["Si", 0.7705, 0.7843, 0.4484], ["Si", 0.1277, 0.3847, 0.3979], ["Si", 0.3695, 0.133, 0.4011], ["Si", 0.131, 0.8699, 0.3978], ["Si", 0.3776, 0.6205, 0.4], ["Si", 0.629, 0.3745, 0.4035], ["Si", 0.8805, 0.1269, 0.4007], ["Si", 0.6202, 0.8806, 0.4026], ["Si", 0.8739, 0.6324, 0.4027], ["Si", 0.0012, 0.2538, 0.3559], ["Si", 0.253, 0.0022, 0.3557], ["Si", 0.9983, 0.7505, 0.3547], ["Si", 0.2546, 0.502, 0.3534], ["Si", 0.5018, 0.2527, 0.3565], ["Si", 0.7505, 0.0015, 0.3564], ["Si", 0.5009, 0.7516, 0.3569], ["Si", 0.7513, 0.5014, 0.3579], ["Si", 0.125, 0.125, 0.3106], ["Si", 0.375, 0.375, 0.3106], ["Si", 0.125, 0.625, 0.3106], ["Si", 0.375, 0.875, 0.3106], ["Si", 0.625, 0.125, 0.3106], ["Si", 0.875, 0.375, 0.3106], ["Si", 0.625, 0.625, 0.3106], ["Si", 0.875, 0.875, 0.3106], ["Si", 0.0, 0.0, 0.2662], ["Si", 0.25, 0.25, 0.2662], ["Si", 0.0, 0.5, 0.2662], ["Si", 0.25, 0.75, 0.2662], ["Si", 0.5, 0.0, 0.2662], ["Si", 0.75, 0.25, 0.2662], ["Si", 0.5, 0.5, 0.2662], ["Si", 0.75, 0.75, 0.2662], ["Si", 0.125, 0.375, 0.2219], ["Si", 0.375, 0.125, 0.2219], ["Si", 0.125, 0.875, 0.2219], ["Si", 0.375, 0.625, 0.2219], ["Si", 0.625, 0.375, 0.2219], ["Si", 0.875, 0.125, 0.2219], ["Si", 0.625, 0.875, 0.2219], ["Si", 0.875, 0.625, 0.2219], ["Si", 0.0, 0.25, 0.1775], ["Si", 0.25, 0.0, 0.1775], ["Si", 0.0, 0.75, 0.1775], ["Si", 0.25, 0.5, 0.1775], ["Si", 0.5, 0.25, 0.1775], ["Si", 0.75, 0.0, 0.1775], ["Si", 0.5, 0.75, 0.1775], ["Si", 0.75, 0.5, 0.1775], ["Si", 0.125, 0.125, 0.1331], ["Si", 0.375, 0.375, 0.1331], ["Si", 0.125, 0.625, 0.1331], ["Si", 0.375, 0.875, 0.1331], ["Si", 0.625, 0.125, 0.1331], ["Si", 0.875, 0.375, 0.1331], ["Si", 0.625, 0.625, 0.1331], ["Si", 0.875, 0.875, 0.1331], ["Si", 0.0017, 0.9998, 0.0853], ["Si", 0.2512, 0.2463, 0.0864], ["Si", 0.0052, 0.4953, 0.0884], ["Si", 0.255, 0.7473, 0.0881], ["Si", 0.5021, 0.993, 0.0884], ["Si", 0.7577, 0.2434, 0.0875], ["Si", 0.5033, 0.4979, 0.0867], ["Si", 0.7506, 0.7477, 0.0867], ["Si", 0.1207, 0.3659, 0.0407], ["Si", 0.3808, 0.1174, 0.0434], ["Si", 0.1394, 0.8781, 0.0429], ["Si", 0.3756, 0.6204, 0.0411], ["Si", 0.636, 0.3719, 0.0441], ["Si", 0.876, 0.1192, 0.0368], ["Si", 0.6155, 0.8617, 0.0407], ["Si", 0.8861, 0.6251, 0.0442], ["Si", 0.9786, 0.2689, 0.9889], ["Si", 0.2783, 0.9818, 0.9937], ["Si", 0.0344, 0.7346, 0.0011], ["Si", 0.2318, 0.5099, 0.999], ["Si", 0.5284, 0.2247, 0.0026], ["Si", 0.7197, 0.0049, 0.9974], ["Si", 0.4698, 0.7572, 0.9897], ["Si", 0.7789, 0.4826, 0.0004], ["O", 0.2072, 0.7147, 0.8996], ["Sc", 0.2582, 0.5589, 0.6237], ["O", 0.5357, 0.7974, 0.5604], ["Sc", 0.4956, 0.1145, 0.5467], ["O", 0.0708, 0.2076, 0.8215], ["O", 0.1229, 0.6592, 0.572], ["O", 0.2675, 0.7458, 0.4891], ["Hf", 0.5139, 0.771, 0.6265], ["Sc", 0.5348, 0.5157, 0.6705], ["Sc", 0.1407, 0.5509, 0.913], ["O", 0.8442, 0.8302, 0.8807], ["Sc", 0.5952, 0.5417, 0.9086], ["O", 0.9868, 0.1741, 0.6675], ["Sc", 0.6287, 0.052, 0.6489], ["O", 0.9551, 0.8984, 0.6595], ["Sc", 0.4565, 0.2504, 0.9003], ["Sc", 0.9398, 0.0502, 0.6164], ["Sc", 0.6947, 0.741, 0.8325], ["Sc", 0.1695, 0.5604, 0.7986], ["O", 0.6363, 0.2027, 0.7939], ["O", 0.378, 0.59, 0.573], ["Sc", 0.8186, 0.2763, 0.6826], ["O", 0.8252, 0.1103, 0.8553], ["O", 0.9376, 0.4152, 0.5821], ["Sc", 0.9572, 0.7769, 0.7709], ["Sc", 0.9423, 0.3179, 0.7822], ["Sc", 0.2865, 0.0156, 0.6205], ["O", 0.3597, 0.8398, 0.7478], ["O", 0.7444, 0.6124, 0.8795], ["O", 0.0358, 0.2257, 0.9428], ["Sc", 0.0348, 0.5532, 0.7014], ["O", 0.4528, 0.0022, 0.4938], ["O", 0.5962, 0.5961, 0.6135], ["O", 0.552, 0.9833, 0.7665], ["Sc", 0.2429, 0.2396, 0.803], ["O", 0.1802, 0.2106, 0.7375], ["O", 0.5114, 0.621, 0.857], ["O", 0.9977, 0.185, 0.5734], ["O", 0.8394, 0.9079, 0.792], ["O", 0.0358, 0.4682, 0.7625], ["O", 0.4862, 0.9133, 0.6769], ["Sc", 0.0684, 0.4988, 0.5484], ["Sc", 0.2482, 0.869, 0.7997], ["Hf", 0.9135, 0.553, 0.8487], ["O", 0.609, 0.8903, 0.8535], ["O", 0.1666, 0.4453, 0.6723], ["Sc", 0.3551, 0.7508, 0.5455], ["Sc", 0.3398, 0.2868, 0.5953], ["O", 0.7963, 0.2618, 0.4948], ["Sc", 0.0586, 0.3233, 0.6291], ["O", 0.8256, 0.6376, 0.7978], ["O", 0.5764, 0.1233, 0.8785], ["O", 0.7185, 0.5674, 0.9617], ["O", 0.3745, 0.871, 0.9787], ["O", 0.8755, 0.6761, 0.6204], ["Hf", 0.0243, 0.7893, 0.6057], ["O", 0.2674, 0.4663, 0.9498], ["O", 0.6412, 0.6812, 0.691], ["O", 0.1306, 0.6926, 0.6556], ["O", 0.0536, 0.0142, 0.4878], ["O", 0.4796, 0.0986, 0.6148], ["Sc", 0.7896, 0.5057, 0.6192], ["Sc", 0.1294, 0.1085, 0.5348], ["Sc", 0.4515, 0.5657, 0.7969], ["O", 0.6824, 0.4083, 0.6666], ["Sc", 0.5639, 0.823, 0.7303], ["O", 0.0216, 0.5062, 0.488], ["O", 0.8858, 0.6718, 0.7171], ["O", 0.3406, 0.8368, 0.6068], ["O", 0.7781, 0.159, 0.6211], ["O", 0.0815, 0.9786, 0.8676], ["O", 0.1161, 0.9628, 0.5947], ["O", 0.4964, 0.6973, 0.941], ["O", 0.5322, 0.531, 0.493], ["O", 0.8742, 0.3787, 0.9794], ["Sc", 0.3813, 0.7432, 0.88], ["O", 0.2986, 0.1159, 0.563], ["O", 0.0825, 0.9372, 0.77], ["Sc", 0.8169, 0.2687, 0.5595], ["O", 0.3588, 0.9017, 0.8515], ["O", 0.7235, 0.9132, 0.7104], ["O", 0.6687, 0.0462, 0.547], ["O", 0.8827, 0.8828, 0.4484], ["O", 0.3269, 0.0653, 0.7907], ["Hf", 0.7127, 0.8763, 0.5539], ["O", 0.3694, 0.3778, 0.4569], ["Sc", 0.3902, 0.0374, 0.7296], ["O", 0.3109, 0.6809, 0.8149], ["Sc", 0.1475, 0.1317, 0.9012], ["O", 0.9132, 0.138, 0.7562], ["O", 0.4766, 0.3032, 0.5523], ["O", 0.964, 0.6173, 0.9089], ["Sc", 0.54, 0.4811, 0.5562], ["O", 0.1468, 0.6905, 0.7415], ["O", 0.385, 0.6646, 0.6693], ["Sc", 0.598, 0.2952, 0.7398], ["O", 0.5452, 0.4778, 0.7419], ["O", 0.093, 0.485, 0.8537], ["O", 0.6828, 0.1579, 0.704], ["O", 0.677, 0.8742, 0.6229], ["O", 0.627, 0.12, 0.9837], ["O", 0.8472, 0.3831, 0.8355], ["Sc", 0.9716, 0.0427, 0.8166], ["O", 0.4356, 0.2163, 0.7186], ["Sc", 0.7366, 0.0415, 0.7567], ["Sc", 0.7072, 0.255, 0.8496], ["Sc", 0.7303, 0.9845, 0.8886], ["O", 0.4633, 0.2885, 0.9616], ["O", 0.396, 0.4112, 0.6443], ["O", 0.6227, 0.1311, 0.4549], ["Sc", 0.729, 0.5696, 0.743], ["O", 0.2971, 0.212, 0.8697], ["O", 0.3088, 0.43, 0.7922], ["O", 0.1919, 0.2331, 0.4899], ["O", 0.1242, 0.6177, 0.9845], ["O", 0.2343, 0.2057, 0.6438], ["Sc", 0.0725, 0.0757, 0.717], ["O", 0.1919, 0.4026, 0.5852], ["O", 0.7072, 0.4122, 0.5702], ["O", 0.7882, 0.3756, 0.744], ["O", 0.7471, 0.9276, 0.9524], ["O", 0.982, 0.803, 0.9573], ["O", 0.7294, 0.7733, 0.4984], ["Sc", 0.4883, 0.0191, 0.8289], ["O", 0.8903, 0.8948, 0.5731], ["O", 0.9272, 0.4264, 0.6649], ["O", 0.2281, 0.0435, 0.9496], ["O", 0.581, 0.3754, 0.8803], ["O", 0.2295, 0.9691, 0.6881], ["Hf", 0.2535, 0.78, 0.6961], ["Sc", 0.0426, 0.8084, 0.8879], ["Sc", 0.287, 0.3093, 0.6939], ["O", 0.0398, 0.7129, 0.8265], ["Sc", 0.8195, 0.7244, 0.9338], ["Sc", 0.8043, 0.788, 0.6707], ["O", 0.5966, 0.6912, 0.778]]}, "structure_after_r2scan": {"lattice_angstrom": [[10.88, 0.0, 0.0], [0.0, 10.88, 0.0], [0.0, 0.0, 30.649]], "sites_fractional": [["Si", 0.9915, 0.9791, 0.4446], ["Si", 0.2567, 0.2803, 0.4476], ["Si", 0.0482, 0.5534, 0.4404], ["Si", 0.2145, 0.7097, 0.4422], ["Si", 0.5083, 0.0374, 0.4482], ["Si", 0.7375, 0.23, 0.449], ["Si", 0.4775, 0.4786, 0.4491], ["Si", 0.7647, 0.7878, 0.4509], ["Si", 0.1239, 0.3859, 0.3984], ["Si", 0.3665, 0.1351, 0.4006], ["Si", 0.1296, 0.8703, 0.3991], ["Si", 0.376, 0.6225, 0.4008], ["Si", 0.6276, 0.3766, 0.4035], ["Si", 0.8798, 0.1272, 0.4015], ["Si", 0.6168, 0.883, 0.4035], ["Si", 0.8713, 0.6332, 0.4042], ["Si", 0.0009, 0.2526, 0.3563], ["Si", 0.2512, 0.0014, 0.3562], ["Si", 0.997, 0.7506, 0.356], ["Si", 0.2542, 0.5013, 0.3545], ["Si", 0.5015, 0.2531, 0.3572], ["Si", 0.7497, 0.0015, 0.3577], ["Si", 0.5007, 0.7515, 0.3574], ["Si", 0.7512, 0.5024, 0.3582], ["Si", 0.125, 0.125, 0.3106], ["Si", 0.375, 0.375, 0.3106], ["Si", 0.125, 0.625, 0.3106], ["Si", 0.375, 0.875, 0.3106], ["Si", 0.625, 0.125, 0.3106], ["Si", 0.875, 0.375, 0.3106], ["Si", 0.625, 0.625, 0.3106], ["Si", 0.875, 0.875, 0.3106], ["Si", 0.0, 0.0, 0.2662], ["Si", 0.25, 0.25, 0.2662], ["Si", 0.0, 0.5, 0.2662], ["Si", 0.25, 0.75, 0.2662], ["Si", 0.5, 0.0, 0.2662], ["Si", 0.75, 0.25, 0.2662], ["Si", 0.5, 0.5, 0.2662], ["Si", 0.75, 0.75, 0.2662], ["Si", 0.125, 0.375, 0.2219], ["Si", 0.375, 0.125, 0.2219], ["Si", 0.125, 0.875, 0.2219], ["Si", 0.375, 0.625, 0.2219], ["Si", 0.625, 0.375, 0.2219], ["Si", 0.875, 0.125, 0.2219], ["Si", 0.625, 0.875, 0.2219], ["Si", 0.875, 0.625, 0.2219], ["Si", 0.0, 0.25, 0.1775], ["Si", 0.25, 0.0, 0.1775], ["Si", 0.0, 0.75, 0.1775], ["Si", 0.25, 0.5, 0.1775], ["Si", 0.5, 0.25, 0.1775], ["Si", 0.75, 0.0, 0.1775], ["Si", 0.5, 0.75, 0.1775], ["Si", 0.75, 0.5, 0.1775], ["Si", 0.125, 0.125, 0.1331], ["Si", 0.375, 0.375, 0.1331], ["Si", 0.125, 0.625, 0.1331], ["Si", 0.375, 0.875, 0.1331], ["Si", 0.625, 0.125, 0.1331], ["Si", 0.875, 0.375, 0.1331], ["Si", 0.625, 0.625, 0.1331], ["Si", 0.875, 0.875, 0.1331], ["Si", 0.0005, 0.0009, 0.0861], ["Si", 0.2499, 0.2479, 0.0873], ["Si", 0.0034, 0.4971, 0.089], ["Si", 0.2536, 0.7482, 0.0883], ["Si", 0.5003, 0.9941, 0.0893], ["Si", 0.7554, 0.2453, 0.0878], ["Si", 0.501, 0.4991, 0.0869], ["Si", 0.7484, 0.7494, 0.0878], ["Si", 0.1192, 0.3675, 0.0421], ["Si", 0.3777, 0.1186, 0.045], ["Si", 0.1353, 0.8784, 0.0435], ["Si", 0.3723, 0.6207, 0.0409], ["Si", 0.6318, 0.3734, 0.0444], ["Si", 0.8735, 0.12, 0.0381], ["Si", 0.6125, 0.8617, 0.0423], ["Si", 0.8811, 0.6271, 0.0457], ["Si", 0.9748, 0.2727, 0.9929], ["Si", 0.2757, 0.9832, 0.9963], ["Si", 0.0269, 0.7355, 0.0024], ["Si", 0.2245, 0.5121, 0.9996], ["Si", 0.525, 0.2236, 0.0042], ["Si", 0.7163, 0.0056, 0.0004], ["Si", 0.4674, 0.7602, 0.9917], ["Si", 0.775, 0.4857, 0.002], ["O", 0.1992, 0.7175, 0.9025], ["Sc", 0.2535, 0.5631, 0.6294], ["O", 0.5075, 0.8175, 0.5635], ["Sc", 0.4828, 0.1206, 0.5499], ["O", 0.0551, 0.2163, 0.8225], ["O", 0.1227, 0.6822, 0.5717], ["O", 0.2591, 0.7419, 0.4912], ["Hf", 0.4985, 0.7766, 0.6275], ["Sc", 0.5277, 0.5231, 0.6731], ["Sc", 0.1284, 0.5555, 0.9138], ["O", 0.8397, 0.8409, 0.8819], ["Sc", 0.5879, 0.5448, 0.9098], ["O", 0.975, 0.1835, 0.6686], ["Sc", 0.6176, 0.0518, 0.6521], ["O", 0.9457, 0.908, 0.6619], ["Sc", 0.4466, 0.2566, 0.9018], ["Sc", 0.9276, 0.06, 0.6172], ["Sc", 0.7172, 0.7733, 0.8298], ["Sc", 0.1593, 0.5632, 0.7972], ["O", 0.631, 0.2082, 0.7935], ["O", 0.3712, 0.6002, 0.5781], ["Sc", 0.8051, 0.2824, 0.6815], ["O", 0.8095, 0.1081, 0.8572], ["O", 0.9305, 0.4276, 0.5828], ["Sc", 0.9602, 0.7869, 0.7704], ["Sc", 0.932, 0.3232, 0.7806], ["Sc", 0.2739, 0.0282, 0.6236], ["O", 0.3476, 0.8448, 0.7488], ["O", 0.7277, 0.6265, 0.8782], ["O", 0.0312, 0.2319, 0.9464], ["Sc", 0.0234, 0.5638, 0.7011], ["O", 0.4446, 0.0181, 0.4946], ["O", 0.5906, 0.6062, 0.6157], ["O", 0.542, 0.9833, 0.7703], ["Sc", 0.2307, 0.245, 0.8057], ["O", 0.1664, 0.217, 0.7397], ["O", 0.4711, 0.5907, 0.8631], ["O", 0.988, 0.1958, 0.5749], ["O", 0.8226, 0.9053, 0.7931], ["O", 0.0288, 0.4721, 0.7605], ["O", 0.474, 0.9115, 0.6797], ["Sc", 0.0619, 0.516, 0.5508], ["Sc", 0.2254, 0.8514, 0.8005], ["Hf", 0.8917, 0.5458, 0.8521], ["O", 0.597, 0.8864, 0.8585], ["O", 0.1553, 0.4515, 0.6746], ["Sc", 0.3169, 0.7541, 0.5518], ["Sc", 0.3275, 0.2988, 0.5974], ["O", 0.7934, 0.2675, 0.4954], ["Sc", 0.0479, 0.3325, 0.6305], ["O", 0.841, 0.6435, 0.8005], ["O", 0.5599, 0.1231, 0.8793], ["O", 0.717, 0.5679, 0.962], ["O", 0.3734, 0.8749, 0.9809], ["O", 0.8705, 0.6837, 0.6227], ["Hf", 0.0141, 0.8017, 0.6079], ["O", 0.2557, 0.4684, 0.9501], ["O", 0.6353, 0.6843, 0.6955], ["O", 0.1217, 0.6979, 0.6574], ["O", 0.0506, 0.014, 0.4903], ["O", 0.4672, 0.0947, 0.6177], ["Sc", 0.7815, 0.5146, 0.6201], ["Sc", 0.1205, 0.1179, 0.536], ["Sc", 0.442, 0.5635, 0.7997], ["O", 0.672, 0.4132, 0.6666], ["Sc", 0.5508, 0.8243, 0.7336], ["O", 0.0242, 0.5115, 0.49], ["O", 0.876, 0.6814, 0.7188], ["O", 0.3142, 0.8387, 0.6167], ["O", 0.767, 0.167, 0.6224], ["O", 0.0671, 0.9937, 0.8721], ["O", 0.1035, 0.9748, 0.5961], ["O", 0.4952, 0.7022, 0.9428], ["O", 0.5276, 0.5305, 0.4945], ["O", 0.872, 0.3825, 0.9824], ["Sc", 0.3717, 0.7392, 0.8819], ["O", 0.2881, 0.1269, 0.5657], ["O", 0.0688, 0.9507, 0.7705], ["Sc", 0.8104, 0.2791, 0.5599], ["O", 0.3399, 0.895, 0.8512], ["O", 0.7068, 0.923, 0.7103], ["O", 0.6569, 0.0527, 0.5492], ["O", 0.8792, 0.8832, 0.4521], ["O", 0.3223, 0.0802, 0.7943], ["Hf", 0.6949, 0.883, 0.556], ["O", 0.3691, 0.3764, 0.4581], ["Sc", 0.3779, 0.0444, 0.7342], ["O", 0.3038, 0.6781, 0.8135], ["Sc", 0.1415, 0.1381, 0.9056], ["O", 0.8991, 0.1419, 0.7582], ["O", 0.4691, 0.3107, 0.5569], ["O", 0.951, 0.6203, 0.9097], ["Sc", 0.5327, 0.4889, 0.558], ["O", 0.1368, 0.7053, 0.7422], ["O", 0.3789, 0.6656, 0.6728], ["Sc", 0.5884, 0.3015, 0.7402], ["O", 0.538, 0.4842, 0.7435], ["O", 0.0763, 0.5008, 0.8524], ["O", 0.6718, 0.1638, 0.7049], ["O", 0.6643, 0.8757, 0.6246], ["O", 0.6238, 0.1194, 0.985], ["O", 0.8343, 0.3801, 0.8365], ["Sc", 0.9616, 0.0525, 0.8197], ["O", 0.4241, 0.2221, 0.7207], ["Sc", 0.7233, 0.049, 0.7579], ["Sc", 0.6955, 0.2537, 0.8505], ["Sc", 0.712, 0.9904, 0.8931], ["O", 0.4552, 0.2849, 0.9635], ["O", 0.3846, 0.4185, 0.6479], ["O", 0.6239, 0.1326, 0.4547], ["Sc", 0.7223, 0.5781, 0.7459], ["O", 0.2841, 0.2223, 0.8726], ["O", 0.2965, 0.4312, 0.7923], ["O", 0.1875, 0.2377, 0.4907], ["O", 0.1152, 0.6182, 0.9858], ["O", 0.2229, 0.2156, 0.6455], ["Sc", 0.0596, 0.0824, 0.7186], ["O", 0.1827, 0.417, 0.5876], ["O", 0.7001, 0.4218, 0.5709], ["O", 0.7785, 0.3837, 0.7445], ["O", 0.742, 0.927, 0.9553], ["O", 0.9738, 0.8039, 0.9589], ["O", 0.7185, 0.7781, 0.5008], ["Sc", 0.4706, 0.0127, 0.8322], ["O", 0.8739, 0.9024, 0.5762], ["O", 0.9158, 0.4345, 0.6654], ["O", 0.2253, 0.0467, 0.9525], ["O", 0.5836, 0.3726, 0.8852], ["O", 0.2207, 0.983, 0.6905], ["Hf", 0.2507, 0.7942, 0.6939], ["Sc", 0.0384, 0.82, 0.8893], ["Sc", 0.2748, 0.3155, 0.6972], ["O", 0.0609, 0.7542, 0.8258], ["Sc", 0.8105, 0.7299, 0.9344], ["Sc", 0.7924, 0.7953, 0.6725], ["O", 0.5987, 0.6944, 0.7835]]}, "definitions": "The barrier for holes is the channel's valence edge less the insulator's, and that for electrons is the insulator's conduction edge less the channel's. By our own rule, the glass's valence edge passes over one filled level for every 20 anions, which in oxides usually puts it 0.2 to 0.7 eV under the highest, and with nitrogen can put it further. Its conduction edge passes over up to as many empty levels that are spread over fewer than ten atoms.", "run_times": ["r²SCAN and HSE06 on the channel's crystal in our DFT code (8 atoms): 26 s on 16 vCPUs (Intel Xeon).", "melt, quench and vibrations of the glass with PET-MAD, 6 runs (102 atoms): 848 to 882 s each on 4 vCPUs (Intel Xeon).", "r²SCAN relaxation of the glass in our DFT code, 6 runs (102 atoms): 96 to 300 s each on 16 vCPUs (AMD EPYC, Intel Xeon).", "levels of the glass in our DFT code, once with HSE06 and twice with dielectric-dependent PBE0, 6 runs (102 atoms): 408 to 604 s each on 16 vCPUs (AMD EPYC, Intel Xeon).", "melt and quench of the insulator on the channel with PET-MAD, 10 runs (224 atoms): 501 to 1,150 s each on 16 vCPUs (AMD EPYC, Intel Xeon).", "r²SCAN relaxation of the stack in our DFT code, 10 runs (224 atoms): 119 to 291 s each on 16 vCPUs (AMD EPYC, Intel Xeon)."]}